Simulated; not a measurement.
{"formula": "Y8CoGa3", "space_group": "P6_3mc", "property": "relaxed structure and formation energy", "method": {"name": "r²SCAN", "program": "dft", "known_error": "On magnetic metals in our tests, it missed measured formation enthalpies by 0.08 eV per atom and volumes by 2% on average. Its competing phases and elements may have used any of our builds. Put on one zero, their energies agreed within 0.13 meV per atom in nine of ten, but about one magnetic run in fifty ended in another state."}, "notes": ["A learned potential took the relaxation's first steps, and DFT finished it. No distortion of lower symmetry was looked for, except any that an order of spins or orbitals brings, so the crystal may be unstable against one.", "The hull is built from a list of measured and predicted phases of these elements, in the same method. Most of those were relaxed by a learned potential and then loosely by DFT, which in a few left the potential's cell as it was.", "In our tests the cohesive energies of 22 transition metals missed by 0.4 eV per atom on average, and a compound carries its elements' errors in proportion.", "A label such as Y1 counts that element's sites, in the structure's order.", "The formation energy is relative to hcp Y (ferromagnetic in r²SCAN, unlike the real metal; the moments lower that metal by about 40 meV per Y atom), ferromagnetic fcc Co (lower in r²SCAN than its usual form) and α-Ga.", "Our list of phases has no other structure of this formula, so none was compared.", "r²SCAN puts the magnetic metals Cr, Fe and Co too low in energy beside many of their compounds, so one that has been made can seem unstable, most of all where that element is among its competing phases. In our tests, the formation energies of CoSb, Co₂P, Zr₂Co, HfCo₂, FeGe, FeSi and Cr₃Si lay about 0.1 to 0.2 eV per atom above measured ones, but those of Pt's alloys with Cr or Fe (CrPt₃, FePt, FePt₃ and Fe₃Pt) lay about as far below.", "r²SCAN can give a metal moments that are too large, or that the real one lacks, and can choose the wrong order."], "caution": "Some of these results are doubtful; see the notes after them.", "structure": {"cell": {"a": 10.016, "c": 7.006}, "sites": [["Y", "2a", 0, 0, 0], ["Y", "2b", "1/3", "2/3", 0.0967], ["Y", "6c", 0.1723, 0.8277, 0.7778], ["Y", "6c", 0.4631, 0.5369, 0.4763], ["Co", "2b", "1/3", "2/3", 0.7117], ["Ga", "6c", 0.1641, 0.8359, 0.2257]], "relaxed_in": "r²SCAN", "before_relaxation": {"source": "a guess, made by putting other elements into another crystal's structure, and relaxing or resizing it with learned potentials", "space_group": "P6_3mc", "cell": {"a": 10.06, "c": 6.936}, "sites": [["Y", "2a", 0, 0, 0], ["Y", "2b", "1/3", "2/3", 0.0962], ["Y", "6c", 0.1727, 0.8273, 0.7804], ["Y", "6c", 0.4627, 0.5373, 0.4756], ["Co", "2b", "1/3", "2/3", 0.7077], ["Ga", "6c", 0.1639, 0.8361, 0.2285]]}}, "values": {"formation_energy_eV_per_atom": -0.436, "energy_above_hull_meV_per_atom": 0, "cohesive_energy_eV_per_atom": 4.29, "band_gap_eV": 0.0, "states_at_fermi_level_per_eV_per_atom": 0.06, "unenhanced_sommerfeld_coefficient_mJ_per_K2_per_mol_of_atoms": 0.14, "density_g_per_cm3": 5.34, "volume_Å3_per_atom": 25.36, "magnetic_order": "antiferromagnetic", "kind_of_order_is_decided_in_this_method": true, "net_moment_μB_per_formula_unit": 0.0, "dimensions_of_bonding": 3, "is_polar": true, "nearest_neighbours_Å": {"Y–Co": 2.7, "Y–Ga": 2.94}, "neighbours": {"Y1": "6 Ga (3 at 3.26 and 3 at 3.43 Å) and 8 Y (3 at 3.37, 2 at 3.50 and 3 at 3.57 Å)", "Y2": "1 Co at 2.70 Å, 3 Ga at 3.07 Å and 9 Y (3 at 3.49, 3 at 3.58 and 3 at 3.63 Å)", "Y3": "1 Co at 2.83 Å, 3 Ga (2 at 2.94 and 1 at 3.14 Å) and 7 Y at 3.32 to 3.58 Å", "Y4": "1 Co at 2.79 Å, 4 Ga (2 at 3.19 and 2 at 3.71 Å) and 8 Y at 3.32 to 3.73 Å", "Co": "7 Y (1 at 2.70, 3 at 2.79 and 3 at 2.83 Å)", "Ga": "10 Y at 2.94 to 3.71 Å"}, "lowest_mixture_of_other_formulas": [{"formula": "Y3Ga2", "space_group": "I4/mcm", "share_of_atoms": 0.625, "formation_energy_eV_per_atom": -0.653, "structure_is_from": "the Materials Project"}, {"formula": "Y", "share_of_atoms": 0.208}, {"formula": "YCo", "space_group": "R-3m", "share_of_atoms": 0.167, "formation_energy_eV_per_atom": -0.116, "structure_is_from": "the Materials Project"}], "energy_above_that_mixture_meV_per_atom": -8}, "notes_on_the_results": {"notes": ["The states at the Fermi level are averaged over about 0.1 eV. Its bands overlap so little that this average may be what gives it most of them, so they and the Sommerfeld coefficient are only rough.", "The relaxed crystal is itself among the listed phases, one built by analogy with a form of Tb₈CoGa₃.", "Any gap is under 0.05 eV, as the valence and conduction bands touch or nearly do."]}, "run_times": {"relaxation_and_ground_state": ["The learned potential PET-OMat, first guess at the structure, which DFT may not use (24 atoms): 7 s on 4 vCPUs (Intel Xeon).", "r²SCAN single point, 2 runs (24 atoms): 60 s (96 k-points, light settings) and 90 s (36 k-points, spin-polarised) on 4 vCPUs (Intel Xeon).", "r²SCAN single point, 8 runs (spin-polarised): from 28 s (24 atoms, 96 k-points, light settings) to 2.0 min (48 atoms, 100 k-points) on 16 vCPUs (AMD EPYC), summing to 9.6 min.", "r²SCAN relaxation (24 atoms, 96 k-points, spin-polarised, 5 steps): 73 s on 16 vCPUs (AMD EPYC).", "r²SCAN single point with band energies, 2 runs (48 atoms, 100 k-points, spin-polarised): 4.2 min (bands at 34 k-points) and 6.3 min (bands at 63 k-points) on 16 vCPUs (AMD EPYC).", "Together these used 5.8 vCPU-hours."]}}